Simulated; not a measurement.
{"formula": "EuSi", "space_group": "Cmcm", "property": "magnetic moments under pressure", "method": {"name": "r²SCAN, from cells of slightly less and more volume with the shape and atoms relaxed, at 0 K", "program": "dft", "known_error": "In our tests of r²SCAN on three strongly magnetic metals, the net moment's fall with pressure was within 12% of the measured one in two of them, but three times too small in YFe₂, and in 29 crystals whose d ln m/d ln V was 1 or more, another meta-GGA found no magnetic order in half, and typically differed by a factor of two in the rest."}, "notes": ["The remaining notes are on the crystal's structure and ground state.", "r²SCAN puts Eu's filled 4f levels too high, which narrows the gap of a compound of divalent Eu or closes it, and its volume can be 5% too small.", "r²SCAN can choose the wrong magnetic order in a metal."], "structure": {"cell": {"a": 4.577, "b": 11.075, "c": 3.937}, "sites": [["Eu", "4c", 0, 0.1419, 0.25], ["Si", "4c", 0, 0.4345, 0.25]], "relaxed_in": "r²SCAN", "starting_structure": "a calculated one from the Materials Project"}, "values": {"log_moment_slope_with_log_volume": 0.02, "hydrostatic_bulk_modulus_GPa": 54.0}, "ground_state": {"method": "r²SCAN", "program": "dft", "energy_above_hull_meV_per_atom": 0, "magnetic_order": "ferromagnetic"}, "notes_on_the_results": {"notes": ["With 2% less and more volume (steps of 0.02 in ln V), and the shape and atoms relaxed, in the same magnetic order, the pressure changes by +1.13 and −1.03 GPa, which is a bulk modulus of 54.0 GPa. Each 1% of volume changes a by 0.38%, b by 0.35% and c by 0.28%.", "The integral of the spin density's size, which is 3.64 μB per atom, changes by −0.05% when squeezed and by +0.04% when stretched, so d ln m/d ln V is 0.02. The net moment changes by −0.003 and +0.003 μB per formula unit."]}, "run_times": {"this_property": ["r²SCAN relaxation in a fixed cell, 6 runs (4 atoms, 2,160 k-points, spin-polarised): from 23 s (1 step) to 53 s (3 steps) on 16 vCPUs (AMD EPYC), summing to 3.1 min."]}}